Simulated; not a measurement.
{"series": "Capture at the levels of Mg_In–Ti_In in bixbyite In₂O₃", "what_changes": "the charge", "about": "These values are gathered from the members' own records, and the series may have further members that aren't given here. A pair of members is compared in the methods that have both. The methods disagree on it if two put it in opposite orders, each by more than any stated margin, and it's otherwise too close to tell if one is within that margin. Signs are counted likewise. A percentage is null where the mean size is within the margin. Agreement between methods doesn't show that they're right.", "quantities": [{"quantity": "the level above the valence band, in eV", "methods_and_checks": ["DFT, in supercells of 120 to 224 sites, with the screened hybrid HSE06, r²SCAN with 1/ε∞ of exact exchange (DD-r²SCAN), the middle-range hybrid HISS and plain r²SCAN. Each has its own band edges and its own curves, along the line between the two charges' minima. A small v is a vacancy. HSE06's levels passed their lab check, missing 55 measured ones, mostly in Si, Ge and GaN, by 0.13 eV on average (10% of the gap), while HISS's and r²SCAN's failed it. HSE06's differences within a host missed by 0.14 eV, nearly their own mean size, its only three in oxides were about 0.4 eV too shallow, and no gate oxide or silicon nitride was checked."], "members": [{"member": "(+2/+1)", "note": "It lies on site 1 of In's 2 kinds (6 O at a mean 2.18 Å in the crystal) and site 2 of In's 2 kinds (6 O at a mean 2.19 Å in the crystal). Its own record has further notes. It's outside the gap in r²SCAN. The search for starts, in HSE06 or r²SCAN, met a state well under its own lowest Mg_In–Ti_In(+2), at this charge or another, in which the host had rearranged further or another defect had formed. That state wasn't taken as a start. The search for starts, in HSE06 or r²SCAN, met a state well under its own lowest Mg_In–Ti_In(+1), at this charge or another, in which the host had rearranged further or another defect had formed. That state wasn't taken as a start.", "DD-r²SCAN": 0.7, "HISS": 0.63, "r²SCAN": -0.27}, {"member": "(+1/0)", "note": "It lies on site 1 of In's 2 kinds (6 O at a mean 2.18 Å in the crystal) and site 2 of In's 2 kinds (6 O at a mean 2.19 Å in the crystal). Its own record has further notes. It's outside the gap in r²SCAN. The search for starts, in HSE06 or r²SCAN, met a state well under its own lowest Mg_In–Ti_In(+1), at this charge or another, in which the host had rearranged further or another defect had formed. That state wasn't taken as a start.", "HSE06": 0.49, "DD-r²SCAN": 0.98, "HISS": 0.92, "r²SCAN": -0.12}]}, {"quantity": "the mean of the two charges' relaxation energies, in eV", "methods_and_checks": ["DFT, in supercells of 120 to 224 sites, with the screened hybrid HSE06, r²SCAN with 1/ε∞ of exact exchange (DD-r²SCAN), the middle-range hybrid HISS and plain r²SCAN. Each has its own band edges and its own curves, along the line between the two charges' minima. A small v is a vacancy. These missed their lab check: 20 in HSE06, mostly in GaN, were too large by 0.17 eV on average (53% of their mean), as an offset and not a factor, though changes within a host were good to 28%."], "members": [{"member": "(+2/+1)", "note": "It lies on site 1 of In's 2 kinds (6 O at a mean 2.18 Å in the crystal) and site 2 of In's 2 kinds (6 O at a mean 2.19 Å in the crystal). Its own record has further notes. HSE06's, DD-r²SCAN's, HISS's and r²SCAN's rest on an extended curve.", "HSE06": 1.03, "DD-r²SCAN": 1.21, "HISS": 1.37, "r²SCAN": 0.3}, {"member": "(+1/0)", "note": "It lies on site 1 of In's 2 kinds (6 O at a mean 2.18 Å in the crystal) and site 2 of In's 2 kinds (6 O at a mean 2.19 Å in the crystal). Its own record has further notes. HSE06's, DD-r²SCAN's, HISS's and r²SCAN's rest on an extended curve.", "HSE06": 1.23, "DD-r²SCAN": 1.3, "HISS": 1.44}]}, {"quantity": "the classical barrier to capturing an electron, in eV, where the level is in the gap and the curves give one under 2.5", "methods_and_checks": ["DFT, in supercells of 120 to 224 sites, with the screened hybrid HSE06, r²SCAN with 1/ε∞ of exact exchange (DD-r²SCAN), the middle-range hybrid HISS and plain r²SCAN. Each has its own band edges and its own curves, along the line between the two charges' minima. A small v is a vacancy. These missed their lab check: half of 16 in HSE06 were 0.12 to 2.3 eV where the measured activation energy is under 0.09, so a high one doesn't show that the real capture is slow."], "members": [{"member": "(+2/+1)", "note": "It lies on site 1 of In's 2 kinds (6 O at a mean 2.18 Å in the crystal) and site 2 of In's 2 kinds (6 O at a mean 2.19 Å in the crystal). Its own record has further notes. HSE06's, DD-r²SCAN's and HISS's rest on an extended curve."}, {"member": "(+1/0)", "note": "It lies on site 1 of In's 2 kinds (6 O at a mean 2.18 Å in the crystal) and site 2 of In's 2 kinds (6 O at a mean 2.19 Å in the crystal). Its own record has further notes.", "HSE06": 0.04}]}, {"quantity": "the classical barrier to capturing a hole, in eV, where the level is in the gap and the curves give one under 2.5", "methods_and_checks": ["DFT, in supercells of 120 to 224 sites, with the screened hybrid HSE06, r²SCAN with 1/ε∞ of exact exchange (DD-r²SCAN), the middle-range hybrid HISS and plain r²SCAN. Each has its own band edges and its own curves, along the line between the two charges' minima. A small v is a vacancy. These missed their lab check: half of 16 in HSE06 were 0.12 to 2.3 eV where the measured activation energy is under 0.09, so a high one doesn't show that the real capture is slow."], "members": [{"member": "(+2/+1)", "note": "It lies on site 1 of In's 2 kinds (6 O at a mean 2.18 Å in the crystal) and site 2 of In's 2 kinds (6 O at a mean 2.19 Å in the crystal). Its own record has further notes. DD-r²SCAN's and HISS's rest on an extended curve.", "DD-r²SCAN": 0.03, "HISS": 0.09}, {"member": "(+1/0)", "note": "It lies on site 1 of In's 2 kinds (6 O at a mean 2.18 Å in the crystal) and site 2 of In's 2 kinds (6 O at a mean 2.19 Å in the crystal). Its own record has further notes. HSE06's, DD-r²SCAN's and HISS's rest on an extended curve.", "HSE06": 0.08, "DD-r²SCAN": 0.01, "HISS": 0.04}]}]}